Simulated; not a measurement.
{"formula": "Ag12Te6Se", "space_group": "R-3", "property": "plasma frequency and Fermi velocity", "method": {"name": "r²SCAN", "program": "The DFT code and BoltzTraP2 26.3.1", "known_error": "In our tests on 28 metals, its plasma frequencies missed the measured ones by 13% in the median and were mostly too high, most of all in the magnets Fe and FeSn, at 1.7 and 2.6 times the measured."}, "notes": ["BoltzTraP2 interpolated the bands from 1722 irreducible k-points. The sums over the Fermi surface are at 300 K, without spin–orbit coupling. The plasma frequency is Drude's, unscreened. All electrons are taken to have one mean free path λ, which isn't calculated. Correlations that make electrons heavier are left out."], "caution": "The crystal's structure or ground state is in some doubt; see the notes after the results.", "structure": {"cell": {"a": 11.915, "c": 10.96}, "sites": [["Ag", "18f", 0.0357, 0.2252, 0.0896], ["Ag", "18f", 0.0776, 0.2524, 0.4345], ["Te", "18f", 0.0651, 0.227, 0.6952], ["Se", "3a", 0, 0, 0]], "relaxed_in": "r²SCAN", "starting_structure": "a calculated one from the Alexandria database"}, "values": {"plasma_frequency_eV": 1.95, "rms_fermi_velocity_1e5_m_per_s": 2.74, "resistivity_times_mean_free_path_1e-16_ohm_m2": 38.1, "lowest_plasma_frequency_eV": 1.52, "highest_plasma_frequency_eV": 2.13, "resistivity_times_mean_free_path_along_best_axis_1e-16_ohm_m2": 32.8, "resistivity_times_mean_free_path_along_worst_axis_1e-16_ohm_m2": 56.2}, "ground_state": {"method": "r²SCAN", "program": "dft", "energy_above_hull_meV_per_atom": 46, "magnetic_order": "none"}, "notes_on_the_results": {"notes": ["The plasma frequency is 2.13 eV in the ab plane and 1.52 along c, with a root mean square of 1.95. On their own k-mesh, these sums have 0.46 states per eV and atom at the Fermi level.", "The resistivity times λ is 32.8 × 10⁻¹⁶ Ω m² in the ab plane and 56.2 along c, with a harmonic mean of 38.1.", "The remaining notes are on the crystal's structure and ground state.", "Started from a learned potential's guess instead, DFT relaxes the crystal into another form, with space group R-3 and 23.60 Å³ per atom, which is 4 meV per atom lower."]}, "run_times": {"this_property": ["r²SCAN single point with band energies, 12 runs (19 atoms, 5×5×5 k-mesh): from 13 s (bands at 32 k-points) to 2.7 min (bands at 574 k-points) on 16 vCPUs, summing to 14 min.", "BoltzTraP2, band interpolation and Boltzmann transport, 5 runs (19 atoms): from 3 s (6 bands, 32 irreducible k-points) to 17 s (7 bands, 1,722 irreducible k-points) on 4 vCPUs (AMD EPYC), summing to 31 s.", "Together these used 3.8 vCPU-hours."]}}